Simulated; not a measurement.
{"formula": "MgFe(SeO4)2", "space_group": "I-4m2", "property": "phonon spectrum", "method": {"name": "harmonic phonons by finite displacements in r²SCAN+U", "program": "The DFT code for the forces and phonopy 4.13 for the interpolation, with our own scripts for the force constants and sums", "known_error": "In our tests of r²SCAN on magnetic insulators, mostly with a U, the highest optical frequency at Γ, without any longitudinal shift, was typically 1% from the measured one and at worst 35% (17 crystals), and the entropy, which lacks the spins' part, up to 22% too low (4)."}, "notes": ["The force constants are from frozen waves at 5 distinct wavevectors, on a superlattice that is at least 11 Å across.", "Its magnetic state has less symmetry than its space group, as has any distortion that comes with it, which can split modes, and where it makes two kinds of one named point, the softer is listed.", "The LO–TO splitting is from Born charges and ε∞ found by perturbation theory with PBEsol+U, on the crystal as relaxed in PBEsol+U, with a U of 3.5 eV on Fe, so the longitudinal modes and the highest frequency are less sure than the rest.", "The optical frequencies at Γ are without the shift of the longitudinal modes.", "The sums over the modes are given whether or not the crystal survives to each temperature, and leave out anharmonicity, thermal expansion and the spins' part.", "An instability between the calculated wavevectors could be missed, as could a weak one to a uniform strain.", "The Debye temperature is that of a Debye spectrum with the same mean frequency, and can lie far from the usual one, which rests on the sound waves.", "The dispersion's lines are in the reciprocal axes of the conventional cell, and run from Γ up to the wave that doubles the primitive cell. A point with * is interpolated, which is least sure for the lowest branches, and can make a real mode imaginary. At ζ = 0 the longitudinal modes have their shift for that direction. The moments make some equivalent directions unlike. Each line is only one of those, and its indices don't say which.", "Wavevectors q are in the reciprocal axes of the conventional cell.", "The remaining notes are on the crystal's structure and ground state.", "In our tests on oxides, the gap in r²SCAN with a U missed measured ones by 0.5 eV on average, and was about as often too wide as too narrow.", "r²SCAN+U can choose the wrong magnetic order, or give one to a crystal that really has none."], "structure": {"cell": {"a": 6.816, "c": 6.03}, "sites": [["Mg", "2a", 0, 0, 0], ["Fe", "2c", 0, 0.5, 0.25], ["Se", "2b", 0, 0, 0.5], ["Se", "2d", 0, 0.5, 0.75], ["O", "8i", 0.1837, 0, 0.677], ["O", "8i", 0.3149, 0, 0.0749]], "relaxed_in": "r²SCAN+U (U = 2.5 eV on Fe)", "starting_structure": "a calculated one from the Alexandria database"}, "values": {"has_imaginary_modes": false, "highest_frequency_cm-1": 963, "optical_frequencies_at_gamma_cm-1": [61, 70, 70, 131, 131, 151, 180, 180, 198, 200, 219, 219, 226, 231, 263, 263, 323, 323, 334, 382, 415, 415, 448, 463, 511, 839, 839, 865, 879, 881, 881, 899, 905], "highest_longitudinal_frequency_at_gamma_cm-1": 957, "frequencies_at_zone_boundary_cm-1": {"q = (1/2, 0, 1/2)": [64, 74, 89, 101, 113, 122, 146, 161, 170, 186, 190, 195, 203, 210, 213, 229, 248, 258, 269, 307, 341, 366, 388, 399, 404, 440, 493, 508, 843, 853, 857, 871, 875, 878, 902, 962], "q = (0, 0, 1)": [78, 78, 109, 109, 115, 132, 160, 163, 163, 172, 172, 180, 214, 217, 226, 226, 230, 230, 270, 283, 325, 325, 412, 416, 420, 420, 489, 510, 833, 833, 866, 871, 893, 893, 926, 932], "q = (1/2, 1/2, 0)": [98, 105, 110, 113, 134, 142, 143, 155, 158, 160, 169, 172, 194, 206, 210, 218, 221, 224, 277, 294, 359, 368, 391, 395, 427, 427, 493, 509, 848, 849, 869, 875, 903, 910, 912, 912]}, "dispersion_cm-1": {"(ζ, 0, 0)": {"ζ = 0": [0, 0, 0, 61, 70, 70, 131, 132, 151, 180, 198, 200, 215, 219, 226, 231, 248, 263, 264, 323, 334, 362, 382, 415, 415, 448, 463, 511, 839, 865, 879, 880, 881, 899, 905, 917], "ζ = 1/2*": [41, 77, 82, 117, 125, 128, 141, 154, 157, 174, 181, 181, 197, 207, 219, 223, 232, 233, 265, 308, 330, 367, 394, 408, 420, 433, 486, 513, 838, 858, 867, 874, 888, 893, 917, 931], "ζ = 1": [78, 78, 109, 109, 115, 132, 160, 163, 163, 172, 172, 180, 214, 217, 226, 226, 230, 230, 270, 283, 325, 325, 412, 416, 420, 420, 489, 510, 833, 833, 866, 871, 893, 893, 926, 932]}, "(ζ, ζ, 0)": {"ζ = 0": [0, 0, 0, 61, 70, 70, 131, 132, 151, 180, 198, 200, 215, 219, 226, 231, 248, 263, 264, 323, 334, 362, 382, 415, 415, 448, 463, 511, 839, 865, 879, 880, 881, 899, 905, 917], "ζ = 1/4*": [48, 57, 78, 90, 103, 119, 132, 144, 145, 171, 188, 201, 204, 208, 221, 224, 235, 251, 258, 319, 338, 371, 393, 401, 412, 442, 479, 511, 839, 867, 867, 876, 888, 905, 910, 918], "ζ = 1/2": [98, 105, 110, 113, 134, 142, 143, 155, 158, 160, 169, 172, 194, 206, 210, 218, 221, 224, 277, 294, 359, 368, 391, 395, 427, 427, 493, 509, 848, 849, 869, 875, 903, 910, 912, 912]}, "(0, 0, ζ)": {"ζ = 0": [0, 0, 0, 61, 70, 70, 131, 131, 152, 180, 180, 200, 219, 219, 226, 231, 263, 263, 323, 323, 334, 339, 382, 415, 415, 448, 494, 511, 839, 839, 865, 879, 881, 881, 903, 957], "ζ = 1/2*": [65, 65, 73, 73, 95, 120, 120, 143, 182, 202, 202, 202, 202, 213, 213, 245, 253, 253, 288, 315, 335, 335, 382, 403, 404, 447, 495, 505, 841, 841, 868, 873, 876, 877, 892, 963], "ζ = 1": [78, 78, 109, 109, 115, 132, 160, 163, 163, 172, 172, 180, 214, 217, 226, 226, 230, 230, 270, 283, 325, 325, 412, 416, 420, 420, 489, 510, 833, 833, 866, 871, 893, 893, 926, 932]}}, "density_of_states": {"bin_width_cm-1": 50, "percent_of_modes": [1, 8, 12, 14, 14, 5, 5, 5, 8, 3, 3, 0, 0, 0, 0, 0, 4, 13, 4, 1]}, "mean_frequency_cm-1": 386, "mean_frequency_by_element_cm-1": {"Mg": 212, "Fe": 169, "Se": 341, "O": 446}, "debye_temperature_of_the_mean_frequency_K": 741, "widest_gap_cm-1": 320, "branch_groups": [{"branches": 26, "range_cm-1": [0, 449], "kinetic_energy_percent": {"O": 60, "Se": 17, "Fe": 11, "Mg": 11}}, {"branches": 2, "range_cm-1": [463, 513], "kinetic_energy_percent": {"O": 74, "Se": 23}}, {"branches": 8, "range_cm-1": [833, 963], "kinetic_energy_percent": {"O": 85, "Se": 15}}], "zero_point_energy_meV_per_atom": 71.8, "vibrational_free_energy_meV_per_atom": {"50 K": 72, "100 K": 70, "200 K": 59, "298 K": 41, "600 K": -48, "1000 K": -222}, "vibrational_entropy_J_per_K_mol_atoms": {"50 K": 1.6, "100 K": 5.8, "200 K": 14.1, "298 K": 20.9, "600 K": 35.4, "1000 K": 47.3}, "isochoric_heat_capacity_J_per_K_mol_atoms": {"50 K": 3.5, "100 K": 9.0, "200 K": 15.2, "298 K": 18.4, "600 K": 22.6, "1000 K": 24.0}, "isochoric_specific_heat_at_298_K_J_per_g_K": 0.604, "mean_on_site_force_constant_N_per_m": {"Mg": 73, "Fe": 110, "Se": 947, "O": 270}, "rms_displacement_along_one_axis_at_298_K_Å": {"Mg": 0.111, "Fe": 0.095, "Se": 0.085, "O": 0.12}, "rms_displacement_along_one_axis_at_0_K_Å": {"Mg": 0.061, "Fe": 0.046, "Se": 0.036, "O": 0.065}, "rms_displacement_by_axis_at_298_K_Å": {"Mg": {"c": 0.103, "perpendicular to c": 0.114}, "Fe": {"c": 0.091, "perpendicular to c": 0.098}, "Se": {"c": 0.077, "perpendicular to c": 0.089}, "O": {"c": 0.11, "perpendicular to c": 0.125}}}, "ground_state": {"method": "r²SCAN+U", "program": "dft", "energy_above_hull_meV_per_atom": 132, "magnetic_order": "antiferromagnetic"}, "notes_on_the_results": {"notes": ["The zone's boundary is listed only where a wave doubles the cell. The softest mode there has 47% of its kinetic energy on Se, 41% on O and 11% on Fe, and moves the atoms mostly perpendicular to c. O moves furthest.", "The forces are those of its calculated antiferromagnetic order at 0 K."]}, "run_times": {"this_property": ["r²SCAN+U single point, 87 runs (spin-polarised): from 26 s (24 atoms, 108 k-points) to 5.0 min (48 atoms, 54 k-points) on 16 vCPUs, summing to 2.4 h.", "PBEsol+U single point, 4 runs (24 atoms, spin-polarised): from 16 s (18 k-points, light settings) to 36 s (32 k-points) on 4 vCPUs (Intel Xeon), summing to 1.7 min.", "PBEsol+U single point (24 atoms, 144 k-points, spin-polarised): 15 s on 16 vCPUs (AMD EPYC).", "PBEsol+U search for the lowest filling of the orbitals, 2 runs (24 atoms, 16 k-points, spin-polarised, light settings): 18 to 84 s each on 4 vCPUs (Intel Xeon).", "PBEsol+U relaxation (24 atoms, 32 k-points, spin-polarised, 6 steps): 18 s on 16 vCPUs (Intel Xeon).", "PBEsol+U single point with band energies, 2 runs (24 atoms, 144 k-points, spin-polarised): 21 s (bands at 18 k-points) and 25 s (bands at 57 k-points) on 16 vCPUs.", "PBEsol+U DFPT permittivity and Born charges with their ground state (24 atoms, 48 k-points, further k-points of its own for the field's response, spin-polarised): 57 s on 16 vCPUs (AMD EPYC).", "phonopy, phonon spectrum and thermal properties from given force constants (12 atoms): 3 s on 4 vCPUs (AMD EPYC).", "phonopy, phonon density of states from given force constants (12 atoms): 2 s on 4 vCPUs (AMD EPYC).", "phonopy, phonon dispersion from given force constants (12 atoms): 1 s on 4 vCPUs (AMD EPYC).", "Together these used 40 vCPU-hours."]}}